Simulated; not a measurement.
{"formula": "KHoP4O12", "space_group": "C2/c", "property": "orbital make-up of the electronic states", "method": {"name": "r²SCAN, with Löwdin's projections of the states", "program": "our DFT code", "known_error": "In our tests on 61 crystals, our DFT code and VASP agreed within 0.05 eV on a centre and 1 point on a share nine times in ten, but another choice of orbitals often changes a share by 10 to 60% of itself, and typically moves a centre by 0.1 eV, or by 0.3 for an early metal's d and 0.7 for a metal's p."}, "notes": ["Our DFT code projects the states on free atoms' orbitals, made orthogonal by Löwdin's method, and our own script averages over energy, so counts and shares are approximate.", "A shell's centre is the mean energy of the middle 80% of its filled states, over all its element's atoms, and its marks are the means around their 10% and 90% points. Its count includes its share of the bonds, so a formally empty shell has one too.", "Energies are from the valence-band top, and states are counted down to −12 eV, or −17 for K 3p. A shell may have gaps between its marks, so its centre is a mean and needn't be a level. Weight in a distant band can pull a mark far out, and the centre too.", "The shares of the highest filled and the lowest empty state are means over any states that are degenerate with them. Those within 0.3 eV can differ, since a flatter band nearby can outweigh that state.", "The d shell of Ho is wide enough to take in part of the neighbours' states, so its weight in the filled states can be too high.", "The remaining notes are on the crystal's structure and ground state.", "Ho is calculated as trivalent, with its 4f electrons held in the core, so their moment and levels are left out. Its PAW file is pslibrary's, regenerated with an added f projector that was set by agreement with VASP.", "The gap in r²SCAN is usually too narrow, but the 4f levels that are left out, above all Pr's and Tb's, can really lie inside a wide gap, and make the real one narrower still."], "caution": "Some of these results are doubtful; see the notes after them.", "structure": {"cell": {"a": 7.796, "b": 12.299, "c": 10.398, "beta": 111.1}, "sites": [["K", "4e", 0, 0.1837, 0.25], ["Ho", "4e", 0, 0.8809, 0.25], ["P", "8f", 0.0427, 0.3282, 0.9972], ["P", "8f", 0.2198, 0.4766, 0.4395], ["O", "8f", 0.0561, 0.2414, 0.6018], ["O", "8f", 0.0676, 0.429, 0.91], ["O", "8f", 0.0995, 0.3702, 0.4334], ["O", "8f", 0.1444, 0.01, 0.4176], ["O", "8f", 0.2135, 0.3003, 0.1149], ["O", "8f", 0.2195, 0.0289, 0.6796]], "relaxed_in": "r²SCAN", "starting_structure": "a calculated one from the Materials Project"}, "values": {"filled_shells": {"K 3p": {"electrons_per_atom": 6.0, "centre_eV": -11.09, "lower_mark_eV": -11.2, "upper_mark_eV": -11.0}, "Ho 5d": {"electrons_per_atom": 1.1, "centre_eV": -3.72, "lower_mark_eV": -5.9, "upper_mark_eV": -1.2}, "P 3p": {"electrons_per_atom": 1.1, "centre_eV": -5.78, "lower_mark_eV": -10.1, "upper_mark_eV": -1.9}, "O 2p": {"electrons_per_atom": 5.0, "centre_eV": -2.9, "lower_mark_eV": -7.2, "upper_mark_eV": -0.6}}, "shares_within_0.3_eV_of_the_valence_band_top_percent": {"O 2p": 97, "P 3p": 1, "the rest": 2}, "shares_within_0.3_eV_of_the_conduction_band_bottom_percent": {"O 2p": 4, "Ho 5d": 1, "the rest": 95}, "shares_of_the_highest_filled_state_percent": {"O 2p": 97, "P 3p": 1, "the rest": 2}, "shares_of_the_lowest_empty_state_percent": {"O 2p": 3, "the rest": 97}}, "ground_state": {"method": "r²SCAN", "program": "our DFT code", "energy_above_hull_meV_per_atom": 0, "magnetic_order_without_4f_moments": "none"}, "notes_on_the_results": {"notes": ["What a shell has below the lowest energy that is counted, as in the 2s bands of N, O and F, is left out, so its count can be short. That limit may run through a band here, so the marks and centres of P 3p may depend on it.", "The highest energy at which K 3p holds most of the states is −10.98 eV, with no empty range between that and the next filled states.", "The rest of the states lies in shells that aren't named, such as most elements' outer s, or in no orbital, as between the atoms. At the conduction-band bottom it is so large that the named shells are a poor description. Most metals' empty p shells aren't projected on, so their neighbours' counts and shares take in part of that weight."]}, "run_times": {"this_property": ["Our DFT code, r²SCAN single point with density of states (36 atoms, 48 k-points, 486-point k-mesh for the density of states): 72 s on 16 vCPUs (AMD EPYC)."]}}